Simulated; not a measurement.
{"formula": "Ba2ScTeO6", "space_group": "Fm-3m", "property": "relaxed structure and formation energy", "method": {"name": "r²SCAN", "program": "dft", "known_error": "On oxides and halides in our tests, it missed measured formation enthalpies by 0.07 eV per atom and volumes by 1% on average. Its competing phases and elements may have used any of our builds. Put on one zero, their energies agreed within 0.13 meV per atom in nine of ten, but about one magnetic run in fifty ended in another state."}, "notes": ["A learned potential took the relaxation's first steps, and DFT finished it. No distortion of lower symmetry was looked for, except any that an order of spins or orbitals brings, so the crystal may be unstable against one.", "The values with spin–orbit coupling rest on a further run, with no atom moved. All the others leave it out.", "The hull is built from a list of measured and predicted phases of these elements, in the same method. Most of those were relaxed by a learned potential and then loosely by DFT, which in a few left the potential's cell as it was.", "In our tests the cohesive energies of 22 transition metals missed by 0.4 eV per atom on average, and a compound carries its elements' errors in proportion.", "The states at the Fermi level are averaged over about 0.1 eV.", "The formation energy is relative to bcc Ba, hcp Sc (ferromagnetic in r²SCAN, unlike the real metal; the moments lower that metal by about 40 meV per Sc atom), trigonal Te and O₂ molecules.", "Our list of phases has no other structure of this formula, so none was compared."], "caution": "Some of these results are doubtful; see the notes after them.", "values": {"formation_energy_eV_per_atom": -2.664, "energy_above_hull_meV_per_atom": 93, "cohesive_energy_eV_per_atom": 5.41, "band_gap_eV": 0.0, "states_at_fermi_level_per_eV_per_atom": 0.29, "unenhanced_sommerfeld_coefficient_mJ_per_K2_per_mol_of_atoms": 0.67, "density_g_per_cm3": 6.25, "volume_Å3_per_atom": 14.44, "magnetic_order": "none", "kind_of_order_is_decided_in_this_method": false, "list_of_orders": [{"order": "parallel spins", "energy_meV_per_magnetic_atom": 0}, {"order": "no moments", "energy_meV_per_magnetic_atom": 2.8}], "formation_energy_with_spin_orbit_eV_per_atom": -2.657, "band_gap_with_spin_orbit_eV": 0.0, "states_at_fermi_level_with_spin_orbit_per_eV_per_atom": 0.29, "dimensions_of_bonding": 3, "is_polar": false, "nearest_neighbours_Å": {"Te–O": 2.06, "Sc–O": 2.11, "Ba–O": 2.94}, "neighbours": {"Ba": "12 O at 2.94 Å [BaO₁₂ cuboctahedron]", "Sc": "6 O at 2.11 Å [ScO₆ octahedron]", "Te": "6 O at 2.06 Å [TeO₆ octahedron]", "O": "1 Te at 2.06 Å, 1 Sc at 2.11 Å (Te–O–Sc 180°) and 4 Ba at 2.94 Å"}, "shortest_distances_of_other_pairs_Å": {"Ba–Sc": 3.61}, "lowest_mixture_of_other_formulas": [{"formula": "Ba3Sc2TeO9", "space_group": "P6_3mc", "share_of_atoms": 0.75, "formation_energy_eV_per_atom": -2.978, "structure_is_by_analogy": true}, {"formula": "BaTeO3", "space_group": "P2_1/m", "share_of_atoms": 0.25, "formation_energy_eV_per_atom": -2.097, "structure_is_from": "the Materials Project"}], "energy_above_that_mixture_meV_per_atom": 93}, "structure": {"cell": {"a": 8.328}, "sites": [["Ba", "8c", 0.25, 0.25, 0.25], ["Sc", "4a", 0, 0, 0], ["Te", "4b", 0.5, 0.5, 0.5], ["O", "24e", 0.253, 0, 0]], "relaxed_in": "r²SCAN", "before_relaxation": {"source": "a calculated one from the Open Quantum Materials Database", "space_group": "Fm-3m", "cell": {"a": 8.323}, "sites": [["Ba", "8c", 0.25, 0.25, 0.25], ["Sc", "4a", 0, 0, 0], ["Te", "4b", 0.5, 0.5, 0.5], ["O", "24e", 0.2522, 0, 0]]}}, "notes_on_the_results": {"notes": ["Through its 12 O, Ba shares faces with 6 Ba, 4 Sc and 4 Te, and corners with 12 Ba. Through its 6 O, Sc shares faces with 8 Ba, and corners with 6 Te. Through its 6 O, Te shares faces with 8 Ba, and corners with 6 Sc.", "The magnetic order is undecided, since the lowest states are too close to rank with confidence. One of them has a net moment of 0.6 μB per formula unit, and the values are for another.", "This is the lowest state found from two collinear starts. The list's distances and energies, per Te or O atom, are from rougher runs with fewer k-points, on the structure relaxed from parallel spins. With the full k-points, and relaxed only where that promised a gain, this state lies 0.5 meV per Te or O atom below parallel spins. Relaxing this order promised next to no gain, so its structure is the one to which the parallel start relaxed.", "By the formula's charges, its Te has a partly filled s shell, so in the real crystal those ions may split into two valences and open a gap. In our tests BaBiO₃, SrBiO₃ and BiO₂ were metals with one Bi site, but had gaps in lower forms with two."]}, "run_times": {"relaxation_and_ground_state": ["The learned potential PET-MAD, first guess at the structure, which DFT may not use (10 atoms): 8 s on 4 vCPUs (AMD EPYC).", "r²SCAN single point, 6 runs (10 atoms): from 6 s (6×6×6 k-mesh, light settings) to 18 s (9×9×9 k-mesh, spin-polarised) on 4 vCPUs (AMD EPYC), summing to 58 s.", "r²SCAN relaxation, 2 runs (10 atoms, 7×7×7 k-mesh, spin-polarised, 5 steps): 9 to 10 s each on 16 vCPUs (AMD EPYC).", "r²SCAN single point with band energies (10 atoms, 7×7×7 k-mesh, bands at 68 k-points): 13 s on 4 vCPUs (AMD EPYC).", "r²SCAN single point with density of states (10 atoms, 5×5×5 k-mesh, 10×10×10 k-mesh for the density of states): 12 s on 4 vCPUs (AMD EPYC).", "r²SCAN+SOC single point with density of states (10 atoms, 5×5×5 k-mesh, 10×10×10 k-mesh for the density of states): 10 s on 16 vCPUs (AMD EPYC).", "Together these used 14 vCPU-minutes."]}}